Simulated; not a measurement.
{"formula": "Ti2Ni2GaSb", "space_group": "I-42d", "property": "point defect", "of": {"defect": "Te on Sb's site"}, "method": {"name": "r²SCAN supercell at one k-point, searched from several starting structures in PBEsol, corrected for its size, and set against HSE06's band edges", "program": "VASP 6.6.1, with our DFT code for the band edges and the permittivity, and pydefect 0.10.1 for the correction"}, "notes": ["Charges from +1 to −1 were calculated, in a supercell of 60 atoms whose images lie 10.8 Å apart. There, at one mean-value k-point, away from Γ, VASP relaxed ten defect structures with PBEsol, and then, with r²SCAN, the best at each charge that the defect held. A relaxation stops, often at its first step in the second functional, once it is predicted to gain under 4 meV more in the first or 8 meV in the second, and that gain is counted. One that runs out of steps may have up to 50 meV left. The size correction (after Kumagai and Oba) uses a static permittivity of 28 to 29 by axis.", "Only the nearest neighbours are listed, so longer bonds may be left out.", "The remaining notes are on the crystal's structure and ground state.", "In an intermetallic compound, boride, carbide or silicide of a transition metal, the gap in r²SCAN can be too wide as well as too narrow."], "caution": "Some of these results are doubtful; see the notes after them.", "structure": {"cell": {"a": 5.783, "c": 11.537}, "sites": [["Ti", "8c", 0, 0, 0.2422], ["Ni", "8d", 0.2453, 0.25, 0.125], ["Ga", "4a", 0, 0, 0], ["Sb", "4b", 0, 0, 0.5]], "relaxed_in": "r²SCAN", "starting_structure": "a calculated one from the Open Quantum Materials Database"}, "values": {"host_band_gap_eV": 0.71, "stable_charges": [1, 0], "further_charges_may_be_stable": true, "transition_levels": [{"charges": "+1/0", "above_valence_band_eV": 0.7, "below_conduction_band_eV": 0.02, "kind": "shallow donor"}], "formation_energy_with_fermi_level_at_valence_band_top_eV": {"+1": -0.37, "0": 0.33}, "formation_energy_with_fermi_level_in_mid_gap_eV": -0.01, "growth_for_these_energies": {"favours_the_defect": "most", "chemical_potentials_from_elements_at_0_K_eV": {"Te": -1.12, "Sb": -1.16}, "in_equilibrium_with": ["solid Ni₂TiGa from the Materials Project", "solid Ti₃Te₄ from the Materials Project", "solid Ti₅Te₄ from the Materials Project"]}}, "ground_state": {"method": "r²SCAN", "program": "our DFT code", "energy_above_hull_meV_per_atom": 0, "magnetic_order": "none"}, "notes_on_the_results": {"notes": ["Aligned by the mean electrostatic potential, HSE06's valence-band top lies 0.16 eV below r²SCAN's, and its conduction-band bottom 0.06 eV below r²SCAN's, whose gap is 0.61 eV with the supercell's settings. These values leave out spin–orbit coupling, which hardly changes the ground state's gap. Unless it is said below, a deep level stays put while those edges move, so its depth changes by that edge's shift.", "The level (+1/0) is shallow: no deeper state of its electron was found by a search that began in PBEsol, and a hydrogen-like model with a calculated band mass of 0.87 free-electron masses binds it by roughly 0.015 eV.", "At a charge of +1, it has 4 Ni at 2.50 Å and 6 Ti at 2.91 to 3.00 Å, where Sb had 4 Ni at 2.52 Å and 6 Ti at 2.89 to 2.97 Å.", "This method can miss carriers that trap themselves on low-spin Co in its oxides, so it may miss one on Ni here, and a shallow level may in truth be deep. At a charge of −1 the extra electrons spread widely from each of the search's usual starting structures that settled in PBEsol, whose conduction band lies too low. So four distorted starting structures were relaxed again at a k-point where that band lies 0.25 eV higher. None gave a settled structure with those electrons localised in the gap. A DX centre isn't ruled out.", "With the Fermi level less than 0.37 eV above the valence-band top its energy is below zero, so it would form until it had pushed the Fermi level back."], "on_the_method": {"known_error": "Twenty donors' levels were 0.15 eV from measured ones on average, but the seven deeper than 0.1 eV were 0.4 off and the worst 1.4; formation energies were 0.5 eV off for Schottky and Frenkel pairs, nearly all in halides, and a like calculation of neutral oxygen vacancies was 0.8 eV off."}}, "run_times": {"this_property": ["Our DFT code, r²SCAN single point (12 atoms, 75 k-points): 10 s on 4 vCPUs (AMD EPYC).", "Our DFT code, HSE06 single point with band energies (12 atoms, 75 k-points, bands at 2 k-points): 1.9 min on 16 vCPUs (AMD EPYC).", "Our DFT code, r²SCAN single point with band energies (12 atoms, 5×5×5 k-mesh, bands at 4 k-points): 13 s on 4 vCPUs (AMD EPYC).", "Our DFT code, r²SCAN DFPT Γ-point phonons, permittivity and Born charges with their ground state (12 atoms, 200 k-points, further k-points of its own for the field's response): 89 s on 16 vCPUs (AMD EPYC).", "pydefect, finite-size charge corrections, 9 runs: 2 to 3 s each on 4 vCPUs (AMD EPYC), summing to 19 s.", "Its runs, timed or not, include those on the perfect crystal, and any on an element, but not those behind its hull of competing phases."]}}